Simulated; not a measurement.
{"material": "amorphous Si₀.₆Nb₀.₄O₂.₂ on InP", "family": "amorphous insulators on silicon, germanium and other cubic channels", "design": {"channel": "InP", "host": "Si", "guest": "Nb", "share": 0.4, "nitrogen": 0}, "what": "one periodic stack of amorphous Si₀.₆Nb₀.₄O₂.₂ and InP(001), with two interfaces", "formula": "In48Nb18O111P40Si27", "method": "A stack is periodic, with two abrupt interfaces on InP(001), and has no native oxide, interlayer, hydrogen or fixed charge. Both of the channel's faces end in In. The insulator has just enough extra anions to take the electrons of the faces' cut bonds. The insulator was melted and quenched between the faces by the learned potential PET-MAD, with every mass set to 25 u, under restraints that keep the channel whole, its back bonds free of anions, the anions apart and the film unpolarised. Then r²SCAN relaxed it for up to about eight steps at one k-point, with the channel's inner planes held, and lined up the two sides by the potentials at their atoms. The insulator's edges are medians over 6 cells of the glass alone, which PET-MAD quenched and r²SCAN relaxed. They are from PBE0 with 1/ε∞ of exact exchange, in one snapshot of PET-MAD's zero-point and 300 K vibrations. The channel's edges are HSE06's at r²SCAN's lattice, with the valence edge raised as spin–orbit coupling raises r²SCAN's. The code is our DFT code, but for the channel's lattice and spin–orbit shift and the glass's ε∞, which are VASP's.", "check_against_measurements": {"summary": "This method failed its check, against internal photoemission from one group on 12 channels and photoemission from seven groups on silicon. Between channels, a change in the insulator's conduction edge over the channel's valence edge was 0.68 eV off (root mean square), where 0.5 was allowed and predicting no change gives 0.70. A change of insulator was 0.69 eV off for electrons, against 0.64, and 0.87 for holes, against 0.92. Without silica, both were about twice as far off as predicting no change. Against internal photoemission, the conduction edges of insulators other than silica lay 0.5 eV too low on silicon, on average, and 0.5 eV too high on germanium. Barriers for holes were 0.7 eV too high on average, and Al₂O₃'s and HfO₂'s on silicon 0.9 to 2.3 eV too high. Nine of the alloy channels weren't compared, SiGe among them. The channel's gap, which the barrier for electrons subtracts, is unchecked, as are the density, the permittivity and the bonds.", "properties": {}}, "caveats": ["The potential feels no long-range field, and it sets where the ions near the interface end up, and so the interface's dipole. Melting eight pairs again in r²SCAN moved their mean barriers by up to 0.7 eV, and the standard errors leave that out.", "A stack has a gap if r²SCAN gives it over 0.3 eV at its one k-point. The others are averaged in, and the mean is unsound if they are the majority.", "By our own rule, a cell is partly crystallised if its cations' strongest Bragg peak is over half a perfect crystal's. Glassy ones have 0.15 to 0.4 of it, and some lie between.", "The hybrid's gaps of these glasses can miss those of real films by about 2 eV either way. Silica's is 9.9 eV against a measured 8.9 (Afanas'ev and Stesmans, 2000)."], "this_stack": {"electron_barrier_ev": 2.159, "hole_barrier_ev": 3.177, "r2scan_gap_at_one_k_point_ev": 1.745}, "mean_of_all_stacks": {"electron_barrier_ev": 1.752, "hole_barrier_ev": 3.585, "percent_with_a_gap": 100.0}, "partly_crystallised": false, "strongest_bragg_peak_of_the_cations": 0.18, "mean_atom_of_the_channel_faces": {"bonds_to_insulator_anions": 2.562, "bonds_to_insulator_cations": 0.125, "bonds_along_the_face": 0.0, "share_with_under_four_bonds": 0.0}, "largest_force_left_ev_angstrom": 0.88, "quench_ps": 14.1, "structure_from_learned_potential": {"lattice_angstrom": [[11.81, 0.0, 0.0], [0.0, 11.81, 0.0], [0.0, 0.0, 34.506]], "sites_fractional": [["In", 0.0122, 0.0259, 0.4199], ["In", 0.2539, 0.2398, 0.4298], ["In", 0.984, 0.4959, 0.4283], ["In", 0.2668, 0.7736, 0.4337], ["In", 0.4965, 0.9979, 0.4242], ["In", 0.7622, 0.2822, 0.4177], ["In", 0.5017, 0.5168, 0.4342], ["In", 0.7384, 0.7408, 0.4208], ["P", 0.1303, 0.3777, 0.3868], ["P", 0.3822, 0.1306, 0.3828], ["P", 0.1375, 0.8826, 0.3863], ["P", 0.3735, 0.6341, 0.3896], ["P", 0.617, 0.3953, 0.3844], ["P", 0.8687, 0.1319, 0.3796], ["P", 0.6228, 0.8752, 0.3826], ["P", 0.8768, 0.6254, 0.3823], ["In", 0.0075, 0.258, 0.3421], ["In", 0.2559, 0.0045, 0.3412], ["In", 0.0073, 0.7558, 0.3432], ["In", 0.2513, 0.5022, 0.3445], ["In", 0.5045, 0.2561, 0.3413], ["In", 0.7495, 0.9994, 0.3404], ["In", 0.4963, 0.7468, 0.342], ["In", 0.752, 0.5047, 0.34], ["P", 0.125, 0.125, 0.2995], ["P", 0.375, 0.375, 0.2995], ["P", 0.125, 0.625, 0.2995], ["P", 0.375, 0.875, 0.2995], ["P", 0.625, 0.125, 0.2995], ["P", 0.875, 0.375, 0.2995], ["P", 0.625, 0.625, 0.2995], ["P", 0.875, 0.875, 0.2995], ["In", 0.0, 0.0, 0.2567], ["In", 0.25, 0.25, 0.2567], ["In", 0.0, 0.5, 0.2567], ["In", 0.25, 0.75, 0.2567], ["In", 0.5, 0.0, 0.2567], ["In", 0.75, 0.25, 0.2567], ["In", 0.5, 0.5, 0.2567], ["In", 0.75, 0.75, 0.2567], ["P", 0.125, 0.375, 0.2139], ["P", 0.375, 0.125, 0.2139], ["P", 0.125, 0.875, 0.2139], ["P", 0.375, 0.625, 0.2139], ["P", 0.625, 0.375, 0.2139], ["P", 0.875, 0.125, 0.2139], ["P", 0.625, 0.875, 0.2139], ["P", 0.875, 0.625, 0.2139], ["In", 0.0, 0.25, 0.1711], ["In", 0.25, 0.0, 0.1711], ["In", 0.0, 0.75, 0.1711], ["In", 0.25, 0.5, 0.1711], ["In", 0.5, 0.25, 0.1711], ["In", 0.75, 0.0, 0.1711], ["In", 0.5, 0.75, 0.1711], ["In", 0.75, 0.5, 0.1711], ["P", 0.125, 0.125, 0.1283], ["P", 0.375, 0.375, 0.1283], ["P", 0.125, 0.625, 0.1283], ["P", 0.375, 0.875, 0.1283], ["P", 0.625, 0.125, 0.1283], ["P", 0.875, 0.375, 0.1283], ["P", 0.625, 0.625, 0.1283], ["P", 0.875, 0.875, 0.1283], ["In", 0.9998, 0.9997, 0.0852], ["In", 0.2419, 0.2555, 0.0861], ["In", 0.9964, 0.5014, 0.0849], ["In", 0.2463, 0.7545, 0.0841], ["In", 0.4977, 0.9995, 0.0859], ["In", 0.748, 0.2574, 0.085], ["In", 0.5034, 0.5016, 0.0859], ["In", 0.7461, 0.7536, 0.0845], ["P", 0.1168, 0.3759, 0.0407], ["P", 0.3562, 0.1162, 0.0484], ["P", 0.1236, 0.8832, 0.0391], ["P", 0.379, 0.627, 0.0433], ["P", 0.6347, 0.3925, 0.0403], ["P", 0.8819, 0.1346, 0.044], ["P", 0.616, 0.8714, 0.0415], ["P", 0.8766, 0.6319, 0.0418], ["In", 0.0078, 0.2439, 0.9931], ["In", 0.242, 0.0079, 0.9905], ["In", 0.0188, 0.7364, 0.9979], ["In", 0.2559, 0.4961, 0.003], ["In", 0.4869, 0.2574, 0.019], ["In", 0.7328, 0.0267, 0.0103], ["In", 0.4666, 0.7661, 0.9943], ["In", 0.7647, 0.5289, 0.9906], ["O", 0.3225, 0.3116, 0.5169], ["O", 0.5569, 0.3173, 0.6366], ["Si", 0.9839, 0.242, 0.4709], ["O", 0.0359, 0.1981, 0.7634], ["O", 0.9466, 0.6595, 0.8695], ["Si", 0.8145, 0.3556, 0.9377], ["Si", 0.4889, 0.8138, 0.563], ["Nb", 0.5153, 0.0318, 0.9503], ["O", 0.1983, 0.2221, 0.7119], ["O", 0.9062, 0.6062, 0.7349], ["O", 0.0847, 0.5756, 0.8155], ["Si", 0.2699, 0.4354, 0.8997], ["Si", 0.3158, 0.275, 0.6942], ["Nb", 0.7208, 0.9602, 0.5644], ["Nb", 0.7505, 0.6026, 0.4999], ["O", 0.8408, 0.6543, 0.5422], ["O", 0.1767, 0.6652, 0.9817], ["Si", 0.5783, 0.6418, 0.7729], ["O", 0.3624, 0.3743, 0.724], ["O", 0.6379, 0.6249, 0.4548], ["Nb", 0.7376, 0.2808, 0.7211], ["O", 0.4928, 0.8398, 0.6096], ["Si", 0.1873, 0.4903, 0.8214], ["O", 0.813, 0.1151, 0.8898], ["O", 0.1726, 0.1366, 0.8194], ["O", 0.9014, 0.3163, 0.9031], ["Si", 0.3258, 0.2125, 0.5498], ["Nb", 0.8116, 0.7584, 0.6357], ["O", 0.3967, 0.8814, 0.5388], ["O", 0.1846, 0.7503, 0.9069], ["Nb", 0.4338, 0.3745, 0.6198], ["O", 0.7225, 0.2501, 0.9413], ["O", 0.4795, 0.0249, 0.7406], ["O", 0.0829, 0.1712, 0.4479], ["O", 0.3037, 0.3343, 0.6529], ["O", 0.6232, 0.0433, 0.463], ["Si", 0.5052, 0.5509, 0.5417], ["Si", 0.3285, 0.4272, 0.4928], ["Si", 0.1234, 0.879, 0.9052], ["O", 0.9624, 0.6921, 0.6026], ["O", 0.5605, 0.6454, 0.8846], ["Si", 0.8836, 0.8676, 0.491], ["O", 0.1744, 0.952, 0.5181], ["Si", 0.9627, 0.6344, 0.8237], ["O", 0.4525, 0.5122, 0.6593], ["O", 0.9866, 0.0239, 0.8094], ["O", 0.2323, 0.724, 0.4889], ["O", 0.6265, 0.1631, 0.7062], ["Nb", 0.6312, 0.7375, 0.9208], ["O", 0.6288, 0.673, 0.9697], ["O", 0.406, 0.1718, 0.6897], ["O", 0.1952, 0.1748, 0.5592], ["Nb", 0.15, 0.0502, 0.6844], ["O", 0.2629, 0.3102, 0.9174], ["Si", 0.1005, 0.1339, 0.5909], ["O", 0.0674, 0.6178, 0.457], ["O", 0.6162, 0.8544, 0.547], ["O", 0.406, 0.9336, 0.9781], ["O", 0.1664, 0.9468, 0.9417], ["O", 0.6365, 0.5297, 0.5296], ["O", 0.0061, 0.2343, 0.5899], ["O", 0.2571, 0.0033, 0.7225], ["Nb", 0.3221, 0.9864, 0.5023], ["O", 0.0685, 0.6286, 0.5348], ["O", 0.8655, 0.5483, 0.808], ["O", 0.1303, 0.8267, 0.5833], ["O", 0.1521, 0.121, 0.634], ["O", 0.8206, 0.2861, 0.6813], ["O", 0.3294, 0.1629, 0.7696], ["O", 0.2376, 0.5315, 0.9323], ["Si", 0.8208, 0.5364, 0.7633], ["Nb", 0.086, 0.7712, 0.6354], ["O", 0.3949, 0.4717, 0.8837], ["O", 0.035, 0.3149, 0.5062], ["O", 0.9227, 0.9075, 0.4492], ["O", 0.1035, 0.7695, 0.7306], ["O", 0.4889, 0.6118, 0.7387], ["Si", 0.9158, 0.7358, 0.9073], ["O", 0.6347, 0.0067, 0.607], ["Nb", 0.4388, 0.5919, 0.8498], ["O", 0.5698, 0.1116, 0.9937], ["O", 0.9611, 0.1445, 0.9474], ["O", 0.6934, 0.264, 0.4731], ["O", 0.3938, 0.2508, 0.5865], ["O", 0.4826, 0.6819, 0.5514], ["O", 0.5567, 0.8728, 0.9289], ["Si", 0.5766, 0.9164, 0.6371], ["O", 0.3905, 0.1012, 0.5332], ["O", 0.8898, 0.1462, 0.4814], ["O", 0.5603, 0.7729, 0.7851], ["O", 0.3089, 0.553, 0.8179], ["O", 0.7029, 0.61, 0.7598], ["O", 0.8244, 0.8766, 0.5922], ["O", 0.8086, 0.1532, 0.7547], ["Nb", 0.4576, 0.8614, 0.8162], ["O", 0.3918, 0.7451, 0.8476], ["O", 0.8845, 0.3708, 0.9787], ["O", 0.3561, 0.3893, 0.4481], ["O", 0.7525, 0.6281, 0.6298], ["Nb", 0.4792, 0.4767, 0.7089], ["O", 0.6803, 0.8412, 0.6545], ["O", 0.7967, 0.9579, 0.5109], ["O", 0.8939, 0.9141, 0.7433], ["O", 0.9355, 0.6781, 0.9492], ["Si", 0.145, 0.6208, 0.4954], ["O", 0.9386, 0.7697, 0.6715], ["O", 0.0126, 0.0642, 0.7065], ["O", 0.1788, 0.6669, 0.6466], ["O", 0.3581, 0.341, 0.9835], ["O", 0.1883, 0.1826, 0.9768], ["Nb", 0.7275, 0.1236, 0.4922], ["O", 0.6087, 0.3972, 0.7142], ["O", 0.7481, 0.4752, 0.9346], ["Si", 0.2972, 0.2424, 0.9565], ["Si", 0.2458, 0.6739, 0.9404], ["Nb", 0.9325, 0.0636, 0.7585], ["Nb", 0.9619, 0.7614, 0.7403], ["O", 0.9219, 0.33, 0.4406], ["Si", 0.0809, 0.058, 0.8425], ["Si", 0.9584, 0.6176, 0.563], ["O", 0.7094, 0.0185, 0.9508], ["O", 0.1788, 0.4102, 0.5744], ["Si", 0.7105, 0.1264, 0.9203], ["O", 0.8417, 0.509, 0.4758], ["O", 0.5421, 0.5619, 0.8103], ["Si", 0.5136, 0.0918, 0.7007], ["O", 0.7012, 0.1187, 0.5451], ["O", 0.5132, 0.9897, 0.669], ["O", 0.7791, 0.7649, 0.9042], ["O", 0.14, 0.9495, 0.8642], ["O", 0.1365, 0.9098, 0.6609], ["O", 0.9458, 0.4823, 0.5712], ["O", 0.5785, 0.1124, 0.9062], ["Si", 0.3505, 0.0338, 0.7558], ["O", 0.3851, 0.8972, 0.4574], ["O", 0.3858, 0.1386, 0.9478], ["O", 0.535, 0.9507, 0.8444], ["O", 0.9872, 0.853, 0.9057], ["O", 0.1838, 0.3842, 0.7908], ["O", 0.803, 0.7575, 0.4785], ["O", 0.9826, 0.851, 0.5231], ["O", 0.3405, 0.9414, 0.7901], ["O", 0.4582, 0.4743, 0.5753], ["O", 0.2924, 0.1008, 0.4666], ["O", 0.958, 0.7461, 0.7964], ["Nb", 0.1824, 0.2322, 0.775], ["Si", 0.9308, 0.1792, 0.9038], ["O", 0.1807, 0.4373, 0.8647], ["Si", 0.0815, 0.9085, 0.5501], ["O", 0.2147, 0.4998, 0.4979], ["O", 0.8012, 0.4056, 0.7527], ["O", 0.4391, 0.5123, 0.5002], ["Nb", 0.048, 0.3633, 0.5604], ["O", 0.3771, 0.7013, 0.9463], ["O", 0.0264, 0.1449, 0.8732], ["O", 0.0385, 0.0226, 0.5728]]}, "structure_after_r2scan": {"lattice_angstrom": [[11.81, 0.0, 0.0], [0.0, 11.81, 0.0], [0.0, 0.0, 34.506]], "sites_fractional": [["In", 0.0147, 0.02, 0.4226], ["In", 0.2581, 0.2268, 0.4313], ["In", 0.9899, 0.4876, 0.4284], ["In", 0.271, 0.7648, 0.4346], ["In", 0.5038, 0.9914, 0.4267], ["In", 0.7715, 0.28, 0.4233], ["In", 0.5086, 0.513, 0.4347], ["In", 0.7439, 0.7365, 0.4236], ["P", 0.1341, 0.3688, 0.3878], ["P", 0.3885, 0.1241, 0.3842], ["P", 0.1411, 0.8794, 0.3878], ["P", 0.3777, 0.6281, 0.3899], ["P", 0.6249, 0.3891, 0.387], ["P", 0.8707, 0.1284, 0.3826], ["P", 0.628, 0.8703, 0.384], ["P", 0.8815, 0.6228, 0.3837], ["In", 0.0054, 0.2551, 0.3427], ["In", 0.2567, 0.0036, 0.3419], ["In", 0.0079, 0.7558, 0.3437], ["In", 0.2506, 0.4991, 0.3449], ["In", 0.5058, 0.2557, 0.3424], ["In", 0.7501, 0.9997, 0.3412], ["In", 0.4974, 0.7465, 0.3425], ["In", 0.7526, 0.5045, 0.3411], ["P", 0.125, 0.125, 0.2995], ["P", 0.375, 0.375, 0.2995], ["P", 0.125, 0.625, 0.2995], ["P", 0.375, 0.875, 0.2995], ["P", 0.625, 0.125, 0.2995], ["P", 0.875, 0.375, 0.2995], ["P", 0.625, 0.625, 0.2995], ["P", 0.875, 0.875, 0.2995], ["In", 0.0, 0.0, 0.2567], ["In", 0.25, 0.25, 0.2567], ["In", 0.0, 0.5, 0.2567], ["In", 0.25, 0.75, 0.2567], ["In", 0.5, 0.0, 0.2567], ["In", 0.75, 0.25, 0.2567], ["In", 0.5, 0.5, 0.2567], ["In", 0.75, 0.75, 0.2567], ["P", 0.125, 0.375, 0.2139], ["P", 0.375, 0.125, 0.2139], ["P", 0.125, 0.875, 0.2139], ["P", 0.375, 0.625, 0.2139], ["P", 0.625, 0.375, 0.2139], ["P", 0.875, 0.125, 0.2139], ["P", 0.625, 0.875, 0.2139], ["P", 0.875, 0.625, 0.2139], ["In", 0.0, 0.25, 0.1711], ["In", 0.25, 0.0, 0.1711], ["In", 0.0, 0.75, 0.1711], ["In", 0.25, 0.5, 0.1711], ["In", 0.5, 0.25, 0.1711], ["In", 0.75, 0.0, 0.1711], ["In", 0.5, 0.75, 0.1711], ["In", 0.75, 0.5, 0.1711], ["P", 0.125, 0.125, 0.1283], ["P", 0.375, 0.375, 0.1283], ["P", 0.125, 0.625, 0.1283], ["P", 0.375, 0.875, 0.1283], ["P", 0.625, 0.125, 0.1283], ["P", 0.875, 0.375, 0.1283], ["P", 0.625, 0.625, 0.1283], ["P", 0.875, 0.875, 0.1283], ["In", 0.0003, 0.9986, 0.0853], ["In", 0.2434, 0.254, 0.0863], ["In", 0.9973, 0.4987, 0.0842], ["In", 0.2494, 0.7505, 0.0837], ["In", 0.4989, 0.9977, 0.0856], ["In", 0.7454, 0.2598, 0.0841], ["In", 0.5074, 0.4976, 0.0848], ["In", 0.7483, 0.7501, 0.0844], ["P", 0.1145, 0.3697, 0.0405], ["P", 0.3538, 0.1111, 0.0488], ["P", 0.1195, 0.8749, 0.0394], ["P", 0.3836, 0.6261, 0.0421], ["P", 0.6371, 0.3925, 0.0378], ["P", 0.8827, 0.1335, 0.0438], ["P", 0.6165, 0.8646, 0.0412], ["P", 0.8714, 0.624, 0.0399], ["In", 0.0062, 0.2345, 0.9913], ["In", 0.2353, 0.9965, 0.9917], ["In", 0.017, 0.7256, 0.9974], ["In", 0.2576, 0.49, 0.0053], ["In", 0.4869, 0.2542, 0.0216], ["In", 0.7337, 0.021, 0.0116], ["In", 0.472, 0.7641, 0.991], ["In", 0.7813, 0.5538, 0.9772], ["O", 0.3317, 0.2938, 0.5171], ["O", 0.541, 0.3184, 0.6442], ["Si", 0.9935, 0.232, 0.4758], ["O", 0.0463, 0.1656, 0.7623], ["O", 0.9483, 0.6373, 0.8682], ["Si", 0.8181, 0.3431, 0.9349], ["Si", 0.493, 0.7982, 0.5641], ["Nb", 0.5124, 0.0271, 0.9535], ["O", 0.2151, 0.1942, 0.7148], ["O", 0.9207, 0.5715, 0.7339], ["O", 0.0979, 0.5604, 0.8157], ["Si", 0.2687, 0.4178, 0.9004], ["Si", 0.3292, 0.2425, 0.6934], ["Nb", 0.7239, 0.9458, 0.5667], ["Nb", 0.7569, 0.5921, 0.5008], ["O", 0.855, 0.6251, 0.5432], ["O", 0.1707, 0.6515, 0.9802], ["Si", 0.5929, 0.5944, 0.7736], ["O", 0.3946, 0.3345, 0.7214], ["O", 0.6402, 0.6231, 0.4571], ["Nb", 0.7534, 0.2498, 0.7171], ["O", 0.5022, 0.8123, 0.6113], ["Si", 0.1913, 0.4644, 0.8211], ["O", 0.809, 0.0982, 0.8895], ["O", 0.1774, 0.1083, 0.8192], ["O", 0.9014, 0.2979, 0.9], ["Si", 0.3462, 0.1946, 0.5497], ["Nb", 0.8277, 0.7356, 0.6351], ["O", 0.3963, 0.8687, 0.5431], ["O", 0.1841, 0.7329, 0.9057], ["Nb", 0.4225, 0.3669, 0.6194], ["O", 0.7249, 0.2394, 0.9406], ["O", 0.4979, 0.0126, 0.7439], ["O", 0.0897, 0.1622, 0.4513], ["O", 0.3028, 0.3041, 0.6531], ["O", 0.6333, 0.0353, 0.4653], ["Si", 0.5107, 0.5376, 0.5414], ["Si", 0.3364, 0.4103, 0.4929], ["Si", 0.1217, 0.8596, 0.9056], ["O", 0.9758, 0.6779, 0.6022], ["O", 0.5488, 0.6282, 0.8839], ["Si", 0.8922, 0.8579, 0.4945], ["O", 0.1817, 0.9359, 0.5193], ["Si", 0.97, 0.6079, 0.8225], ["O", 0.4391, 0.5039, 0.6598], ["O", 0.99, 0.9943, 0.808], ["O", 0.2462, 0.7068, 0.4895], ["O", 0.6314, 0.1418, 0.7021], ["Nb", 0.6241, 0.7437, 0.912], ["O", 0.6398, 0.6743, 0.96], ["O", 0.4061, 0.1287, 0.6871], ["O", 0.2201, 0.1524, 0.5636], ["Nb", 0.1841, 0.0107, 0.689], ["O", 0.2529, 0.2972, 0.9207], ["Si", 0.1278, 0.1114, 0.5962], ["O", 0.0766, 0.6048, 0.4585], ["O", 0.6177, 0.8436, 0.5477], ["O", 0.4001, 0.9313, 0.9812], ["O", 0.1629, 0.9256, 0.9428], ["O", 0.6425, 0.5181, 0.5301], ["O", 0.0428, 0.22, 0.5989], ["O", 0.2738, 0.9761, 0.7349], ["Nb", 0.33, 0.9713, 0.5033], ["O", 0.0834, 0.614, 0.536], ["O", 0.8848, 0.5093, 0.8071], ["O", 0.1453, 0.8105, 0.5851], ["O", 0.1816, 0.0831, 0.6383], ["O", 0.8381, 0.2478, 0.6777], ["O", 0.3454, 0.1475, 0.7756], ["O", 0.2418, 0.5194, 0.9312], ["Si", 0.8392, 0.4975, 0.7624], ["Nb", 0.1048, 0.7465, 0.6358], ["O", 0.3974, 0.4414, 0.8845], ["O", 0.0486, 0.2956, 0.5128], ["O", 0.9344, 0.8974, 0.4531], ["O", 0.1146, 0.7374, 0.7333], ["O", 0.506, 0.5636, 0.7388], ["Si", 0.91, 0.7162, 0.9044], ["O", 0.6403, 0.9828, 0.6111], ["Nb", 0.4473, 0.5519, 0.8486], ["O", 0.57, 0.1058, 0.9964], ["O", 0.9624, 0.13, 0.9457], ["O", 0.7014, 0.2568, 0.4782], ["O", 0.4154, 0.2393, 0.5856], ["O", 0.4863, 0.6685, 0.5502], ["O", 0.5495, 0.8673, 0.9357], ["Si", 0.5874, 0.8851, 0.6394], ["O", 0.4104, 0.0858, 0.5316], ["O", 0.897, 0.1373, 0.4855], ["O", 0.5739, 0.7275, 0.7853], ["O", 0.3185, 0.5132, 0.8166], ["O", 0.7191, 0.5679, 0.7612], ["O", 0.8272, 0.8549, 0.5925], ["O", 0.8194, 0.1183, 0.7504], ["Nb", 0.4858, 0.8167, 0.82], ["O", 0.3908, 0.7072, 0.8391], ["O", 0.8927, 0.3632, 0.9744], ["O", 0.3601, 0.3748, 0.4481], ["O", 0.7693, 0.6053, 0.6287], ["Nb", 0.5018, 0.4425, 0.7028], ["O", 0.6935, 0.8109, 0.6554], ["O", 0.8058, 0.9486, 0.5145], ["O", 0.9032, 0.8828, 0.7414], ["O", 0.9175, 0.6608, 0.9482], ["Si", 0.1571, 0.6052, 0.496], ["O", 0.9561, 0.7449, 0.6719], ["O", 0.0428, 0.0224, 0.7076], ["O", 0.1878, 0.6317, 0.6425], ["O", 0.3531, 0.3332, 0.9862], ["O", 0.1848, 0.1711, 0.9795], ["Nb", 0.7341, 0.1147, 0.496], ["O", 0.6408, 0.3776, 0.7092], ["O", 0.7539, 0.4622, 0.9284], ["Si", 0.2934, 0.2331, 0.9597], ["Si", 0.2451, 0.6603, 0.9399], ["Nb", 0.9442, 0.0307, 0.7561], ["Nb", 0.9711, 0.7291, 0.738], ["O", 0.9334, 0.3228, 0.4464], ["Si", 0.0803, 0.0347, 0.8415], ["Si", 0.9746, 0.5978, 0.5638], ["O", 0.709, 0.0117, 0.9524], ["O", 0.2102, 0.3936, 0.5787], ["Si", 0.7087, 0.1151, 0.9206], ["O", 0.8394, 0.5006, 0.4724], ["O", 0.5571, 0.5166, 0.8115], ["Si", 0.5221, 0.063, 0.7006], ["O", 0.7027, 0.1046, 0.5487], ["O", 0.524, 0.9502, 0.6737], ["O", 0.7767, 0.7514, 0.8976], ["O", 0.1369, 0.9287, 0.8647], ["O", 0.1755, 0.8694, 0.6663], ["O", 0.9748, 0.464, 0.5759], ["O", 0.5762, 0.0991, 0.9073], ["Si", 0.3753, 0.0178, 0.7644], ["O", 0.3944, 0.8848, 0.4594], ["O", 0.3848, 0.1337, 0.9498], ["O", 0.5735, 0.8475, 0.8604], ["O", 0.9859, 0.83, 0.9071], ["O", 0.1786, 0.3565, 0.7917], ["O", 0.8097, 0.7491, 0.4825], ["O", 0.9893, 0.8378, 0.5275], ["O", 0.3901, 0.9354, 0.8021], ["O", 0.4642, 0.4633, 0.5757], ["O", 0.2953, 0.0856, 0.4683], ["O", 0.9551, 0.7163, 0.7944], ["Nb", 0.1907, 0.2054, 0.7751], ["Si", 0.9291, 0.1613, 0.9019], ["O", 0.1806, 0.4181, 0.8651], ["Si", 0.0929, 0.8938, 0.5526], ["O", 0.2221, 0.4817, 0.4992], ["O", 0.8236, 0.3667, 0.7509], ["O", 0.4463, 0.4961, 0.5003], ["Nb", 0.0772, 0.3448, 0.5663], ["O", 0.3742, 0.6931, 0.9467], ["O", 0.022, 0.123, 0.8707], ["O", 0.0563, 0.0076, 0.5769]]}, "definitions": "The barrier for holes is the channel's valence edge less the insulator's, and that for electrons is the insulator's conduction edge less the channel's. By our own rule, the glass's valence edge passes over one filled level for every 20 anions, which in oxides usually puts it 0.2 to 0.7 eV under the highest, and with nitrogen can put it further. Its conduction edge passes over up to as many empty levels that are spread over fewer than ten atoms.", "run_times": ["r²SCAN and HSE06 on the channel's crystal in our DFT code (8 atoms): 28 s on 16 vCPUs (AMD EPYC).", "melt, quench and vibrations of the glass with PET-MAD, 6 runs (112 atoms): 2,250 to 2,415 s each on 4 vCPUs (AMD EPYC).", "r²SCAN relaxation of the glass in our DFT code, 6 runs (112 atoms): 151 to 645 s each on 16 vCPUs (AMD EPYC, Intel Xeon).", "levels of the glass in our DFT code, once with HSE06 and twice with dielectric-dependent PBE0, 6 runs (112 atoms): 336 to 1,456 s each on 16 vCPUs (AMD EPYC, Intel Xeon).", "melt and quench of the insulator on the channel with PET-MAD, 10 runs (244 atoms): 510 to 2,086 s each on 16 vCPUs (AMD EPYC, Intel Xeon).", "r²SCAN relaxation of the stack in our DFT code, 10 runs (244 atoms): 252 to 697 s each on 16 vCPUs (AMD EPYC, Intel Xeon)."]}